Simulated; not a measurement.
{"property": "formation energy and charge levels of a defect in a 2D semiconductor or insulator", "host": "monolayer MoSe₂ (2H)", "formula": "MoSe2", "defect": "Si on a site of Mo beside O on a site of Se", "symbol": "Si_Mo–O_Se", "series": ["Atoms on a site of Mo, beside O on a site of Se, in monolayer MoSe₂, with what is put in changing", "Monolayers with Si on the site of a cation beside O on the site of an anion, with the host changing"], "method": "Plane-wave PAW DFT in our DFT code, on a free-standing monolayer that repeats only in its plane, with no symmetry and no vibrations. r²SCAN+rVV10 made 123 rough relaxations in a cell of 48 sites at one k-point, from different sites, remade bonds, random moves and net spins, and from the lowest neutral shapes among 120 relaxations in a learned potential. The search had no starts from the learned potential PET-MAD. In 3,051 other cases its starts gave a neutral form over 0.1 eV (4% of a typical gap) below the other first starts' in 1.0%, and such a form of another defect in 2.4%. That test covered only neutral states. r²SCAN+rVV10 relaxed the lowest few at each charge in the main cell of 108 sites at Γ, and HSE06, which has no dispersion here, relaxed the lowest few of those, and each charge's shape at the next. r²SCAN+rVV10 also tried HSE06's lowest. rev-vdW-DF2 relaxed only r²SCAN+rVV10's lowest, or failing that HSE06's. Each of these three functionals has its own lattice, which is held. Forces were brought under 0.025 eV/Å. The charges from −2 to +2 were tried. The screened hybrid is a single point on HSE06's structure. It is r²SCAN with a share of exact exchange that follows the sheet's calculated screening, from 6% at short range to 100% at long range. Spin–orbit coupling is only in the values that name it, which are single points with any moment along the normal. Each listed charge's lowest state in the main cell was tested by our DFT code's search for lower electronic states. A charged cell is corrected to a lone defect by our own form of the dielectric-slab correction (after Komsa and others, Phys. Rev. X 4, 031044), with r²SCAN+rVV10's static polarisabilities and the far atoms' potentials.", "lab_check_and_known_error": "This kind missed its lab check for levels, sites and ionisation energies, and passed it for the type of doping. The levels were measured by tunnelling in Mo and W dichalcogenides on substrates, while these sheets are free, and are themselves uncertain by 0.1 to 0.35 eV. With spin–orbit shifts added, HSE06's one-electron levels missed 21 measured depths by 0.30 eV on average (14% of the gap, against a mark of 10%), mostly by being shallower, and ordered 87% of clearly different pairs rightly. Its charge transition levels missed 12 by 0.29 eV (15%), the screened hybrid's by 0.27 (14%), and both ordered only 55% rightly. HSE06 had the measured type of doping in 24 of 26 cases, and the site, shape or spin in 10 of 14, some of them measured on thicker crystals, and two hosts' ionisation energies missed by 3% on average. Before doubtful measurements were set aside those were 25 of 29, 10 of 15 and, for three hosts, 6%. No formation energy was checked against a measurement. In r²SCAN+rVV10, and mostly in Mo and W dichalcogenides, a cell about twice as large moved formation energies and levels by 0.02 eV on average (under 1% of the mean energy or gap), though a shallow carrier's can move by 0.2. In that functional VASP repeated 49 formation energies to 0.02 eV on average (0.7% of their mean size), and 99 levels to under 0.01 eV (0.3% of the gap). In 59 cases from across this kind, a search with three times the starts found an HSE06 state that was over 0.1 eV lower (4% of a typical gap) at 10 of 195 charges, by up to 0.85 eV, though at none in a Mo or W dichalcogenide.", "definitions": "A defect counts as named while its guests stay near their sites and no other atom leaves its own by most of a bond. Other defects of the same atoms, such as swaps, weren't searched in full. Charge transition levels are thermodynamic, between the lowest shapes and spins found at each charge, and include the weakly screened energy of charging a sheet in vacuum. Of the band gaps, only the screened hybrid's and G₀W₀'s have that energy too, so a level just beyond another method's edge (a negative depth) can be inside a free sheet's gap. The screened hybrid's depths can be a few tenths of an eV too large, as its gap is mostly wider than G₀W₀'s and lacks spin–orbit coupling. A substrate or a dielectric would narrow the gap, and make donors and acceptors shallower. A carrier spreads over the cell if its mean weight on the outer half of the atoms is over 60% of that on all. A charge that is only such a carrier isn't counted, and a method that doesn't hold a charge has no value for its levels. A defect that is positive at mid-gap acts as a donor, and one that is negative as an acceptor, while a neutral one may still be a deep trap. There two charges are given where a level lies within 0.1 eV, and a neutral defect's spread carrier counts as given up. The screening length is 2π times the in-plane polarisability. One-electron levels are Kohn–Sham eigenvalues above that method's valence band, aligned by the far atoms with no charge correction. They're among the ten bands on either side of the last filled one, less those that spread over the cell. Without spin or spin–orbit coupling each holds two electrons. HSE06's solid reservoirs have r²SCAN+rVV10's cells, which are scaled to its own minimum unless they hold layers, chains or molecules. In a limit that is rich in one of the host's elements, the monolayer sets the other's, and no further compound is considered. A method in which the monolayer is unstable against its elements has no such limits. Heights count from the bent sheet, and nearest atoms are in Å from the defect's middle, with z along the normal. Moments are Hirshfeld's. A small v is a vacancy.", "notes": ["Si_Mo–O_Se(+1) has another spin within 0.05 eV in HSE06, so its spin is undecided.", "Si_Mo–O_Se(0) has another spin within 0.05 eV in HSE06, so its spin is undecided.", "In HSE06 the level to the charge +2 lies well inside the valence band, and isn't listed.", "In HSE06 the charge +1 is stable over less than 0.15 eV, which is within the method's error.", "In HSE06 the charge -2 is stable over less than 0.15 eV, which is within the method's error."], "host_values": {"lattice_constants_Å": {"HSE06": [3.281], "r²SCAN+rVV10": [3.304], "rev-vdW-DF2": [3.304]}, "bonds_in_HSE06_Å": {"Mo–Se": [2.51]}, "band_gap_eV": {"HSE06": 1.98, "screened hybrid": 2.44, "r²SCAN+rVV10": 1.57, "rev-vdW-DF2": 1.49, "r²SCAN+rVV10 with spin–orbit coupling": 1.46, "G₀W₀ from r²SCAN, on HSE06's structure": 2.18}, "valence_band_from_the_vacuum_eV": {"HSE06": -5.72, "screened hybrid": -5.99, "r²SCAN+rVV10": -5.58, "rev-vdW-DF2": -5.53, "r²SCAN+rVV10 with spin–orbit coupling": -5.48}, "static_screening_length_in_r²SCAN+rVV10_Å": 49.5, "carriers_trapped_by_the_perfect_sheet": {"about": "In the same cells and methods, the sheet with no defect was searched for a pair of holes or of electrons that traps itself, from joined atoms and broken bonds, and in HSE06 for a single carrier, from a few distortions. A positive depth means that they are lower trapped than in the band, and a negative one that the state is metastable. No barrier to trapping was calculated, and none of this was checked against a measurement.", "states": [{"carriers": "an electron", "structure_in_HSE06": "No bond is made or broken. The largest moment is 0.53 μB, on Mo.", "transition": "(0/-1)", "below_the_conduction_band_eV": {"HSE06": -0.29, "screened hybrid": -0.07}}]}, "formation_energy_eV_per_formula_unit": {"HSE06": -2.31, "r²SCAN+rVV10": -2.05, "rev-vdW-DF2": -1.85}}, "formation_energy_when_neutral_eV": {"from diamond-structure Si, O₂ gas, bcc Mo and solid Se (P3_121)": {"HSE06": 2.25, "r²SCAN+rVV10": 1.74, "rev-vdW-DF2": 1.68}, "on the two limits": "They are lower bounds, since a guest's own compounds with the host's elements may form first, which can raise them by several eV.", "Mo-rich, with Si from diamond-structure Si and O from O₂ gas": {"HSE06": 1.1, "r²SCAN+rVV10": 0.71, "rev-vdW-DF2": 0.75}, "Se-rich, with Si from diamond-structure Si and O from O₂ gas": {"HSE06": -0.06, "r²SCAN+rVV10": -0.31, "rev-vdW-DF2": -0.17}}, "energy_to_part_it_into_its_two_neutral_defects_eV": {"HSE06": 0.56, "r²SCAN+rVV10": 0.46, "rev-vdW-DF2": 0.4}, "charge_with_the_Fermi_level_at_mid_gap": {"HSE06": "0 or -1", "screened hybrid": "0 or -1", "r²SCAN+rVV10": "0 or -1", "rev-vdW-DF2": "0 or -1"}, "charges_stable_within_the_gap": {"HSE06": [1, 0, -1, -2], "screened hybrid": [1, 0, -1, -2]}, "charge_transition_levels": [{"transition": "(+1/0)", "from_the_vacuum_eV": {"HSE06": -5.65, "screened hybrid": -5.66, "r²SCAN+rVV10": -5.68, "rev-vdW-DF2": -5.69, "r²SCAN+rVV10 with spin–orbit coupling": -5.67}, "above_the_valence_band_eV": {"HSE06": 0.07, "screened hybrid": 0.32, "r²SCAN+rVV10": -0.1, "rev-vdW-DF2": -0.16, "r²SCAN+rVV10 with spin–orbit coupling": -0.19}, "below_the_conduction_band_eV": {"HSE06": 1.91, "screened hybrid": 2.11, "r²SCAN+rVV10": 1.67, "rev-vdW-DF2": 1.65, "r²SCAN+rVV10 with spin–orbit coupling": 1.65}}, {"transition": "(0/-1)", "from_the_vacuum_eV": {"HSE06": -4.73, "screened hybrid": -4.71, "r²SCAN+rVV10": -4.74, "rev-vdW-DF2": -4.82, "r²SCAN+rVV10 with spin–orbit coupling": -4.74}, "above_the_valence_band_eV": {"HSE06": 0.99, "screened hybrid": 1.27, "r²SCAN+rVV10": 0.84, "rev-vdW-DF2": 0.71, "r²SCAN+rVV10 with spin–orbit coupling": 0.74}, "below_the_conduction_band_eV": {"HSE06": 0.98, "screened hybrid": 1.17, "r²SCAN+rVV10": 0.73, "rev-vdW-DF2": 0.78, "r²SCAN+rVV10 with spin–orbit coupling": 0.72}}, {"transition": "(-1/-2)", "from_the_vacuum_eV": {"HSE06": -3.76, "screened hybrid": -3.76, "r²SCAN+rVV10": -3.8, "rev-vdW-DF2": -3.88, "r²SCAN+rVV10 with spin–orbit coupling": -3.79}, "above_the_valence_band_eV": {"HSE06": 1.96, "screened hybrid": 2.22, "r²SCAN+rVV10": 1.78, "rev-vdW-DF2": 1.66, "r²SCAN+rVV10 with spin–orbit coupling": 1.69}, "below_the_conduction_band_eV": {"HSE06": 0.02, "screened hybrid": 0.21, "r²SCAN+rVV10": -0.21, "rev-vdW-DF2": -0.17, "r²SCAN+rVV10 with spin–orbit coupling": -0.23}}], "agreement_of_the_methods": "HSE06, r²SCAN+rVV10 and rev-vdW-DF2 agree on the sign of the formation energy from the elements, and span 0.57 eV, or 25% of the largest. HSE06, screened hybrid, r²SCAN+rVV10 and rev-vdW-DF2 agree on its charge at mid-gap, though a level lies close to there. From the vacuum, the 4 functionals' (+1/0) levels span 0.04 eV, or 2% of HSE06's gap. From the vacuum, the 4 functionals' (0/-1) levels span 0.11 eV, or 6% of HSE06's gap. From the vacuum, the 4 functionals' (-1/-2) levels span 0.12 eV, or 6% of HSE06's gap.", "states": [{"charge": 1, "method": "HSE06", "net_spin_μB": 3, "structure": "One Si lies 0.32 Å along the normal and 0.05 Å sideways from a site of Mo, with 1 O at 1.68 Å and 4 Se at 2.36 (×2) and 2.48 (×2) Å. From it, that site's other neighbours are 1 Se at 3.25 Å. One O lies 0.93 Å inwards and 0.29 Å sideways from a site of Se, with 1 Si at 1.68 Å and 2 Mo at 2.15 Å. The two sites are 2.52 Å apart. The Si and the O are 1.67 Å apart.", "largest_moments_μB": ["Mo 0.54", "Mo 0.54", "Mo 0.42", "Mo 0.42", "Mo 0.38", "Mo 0.38", "Se 0.15"], "Bader_charges_e": ["Si +2.28", "O -1.45"], "one_electron_levels_in_the_gap_eV": {"HSE06": ["1.50: up, empty, 77% on Mo, 22% on Se", "1.70: up, empty, 62% on Mo, 34% on Se", "1.87: up, empty, 61% on Mo, 37% on Se", "0.75: down, empty, 66% on Mo, 29% on Se, 5% on Si", "0.94: down, empty, 62% on Mo, 33% on Se", "1.10: down, empty, 68% on Mo, 29% on Se"], "r²SCAN+rVV10 with spin–orbit coupling": ["0.27: empty", "0.43: empty", "0.57: empty", "1.10: empty", "1.25: empty", "1.44: empty"]}, "charge_correction_eV": 0.69, "nearest_atoms": ["Si 0.00 -0.82 0.31", "O 0.00 0.82 0.64", "Mo -1.55 2.04 -0.23", "Mo 1.55 2.04 -0.23", "Se 1.56 -1.62 -1.45", "Se -1.56 -1.62 -1.45", "Se 1.70 -1.68 1.72", "Se -1.70 -1.68 1.71", "Se 0.00 1.35 -2.12", "Se 1.59 3.86 1.52", "Se -1.59 3.86 1.52", "Se 3.19 1.16 1.56", "Se -3.19 1.16 1.56", "Mo 1.69 -3.66 0.07", "Mo -1.69 -3.66 0.07", "Mo -3.39 -0.76 0.01", "Mo 3.39 -0.76 0.01"], "next_states_found": [{"higher_by_eV": {"HSE06": 0.02}, "net_spin_μB": 1, "structure": "One Si lies 0.32 Å along the normal from a site of Mo, with 1 O at 1.68 Å and 4 Se at 2.36 (×2) and 2.48 (×2) Å. From it, that site's other neighbours are 1 Se at 3.24 Å. One O lies 0.93 Å inwards and 0.29 Å sideways from a site of Se, with 1 Si at 1.68 Å and 2 Mo at 2.15 Å. The two sites are 2.51 Å apart. The Si and the O are 1.67 Å apart. Its moments are opposed (a broken-symmetry state), so this isn't a true gap between multiplets."}, {"higher_by_eV": {"HSE06": 0.03}, "net_spin_μB": 1, "structure": "One Si lies 0.36 Å along the normal and 0.61 Å sideways from a site of Mo, with 1 O at 1.75 Å, 4 Se at 2.38 (×2), 2.39 and 2.48 Å and 3 Mo at 2.70, 2.88 and 3.13 Å. From it, that site's other neighbours are 1 Se at 3.49 Å. One O lies 0.92 Å inwards and 0.16 Å sideways from a site of Se, with 1 Si at 1.75 Å and 2 Mo at 2.06 and 2.17 Å. The two sites are 2.52 Å apart. The sheet bends by 0.2 Å across the cell. The Si and the O are 1.75 Å apart. Its moments are opposed (a broken-symmetry state), so this isn't a true gap between multiplets."}]}, {"charge": 0, "method": "HSE06", "net_spin_μB": 2, "structure": "One Si lies 0.34 Å along the normal and 0.56 Å sideways from a site of Mo, with 1 O at 1.74 Å, 4 Se at 2.37 (×2), 2.40 and 2.46 Å and 3 Mo at 2.73, 2.93 and 3.13 Å. From it, that site's other neighbours are 1 Se at 3.45 Å. One O lies 0.92 Å inwards and 0.18 Å sideways from a site of Se, with 1 Si at 1.74 Å and 2 Mo at 2.07 and 2.16 Å. The two sites are 2.51 Å apart. The sheet bends by 0.2 Å across the cell. The Si and the O are 1.74 Å apart.", "largest_moments_μB": ["Mo 0.67", "Mo 0.54", "Mo 0.39", "Mo 0.22", "Se 0.12"], "Bader_charges_e": ["Si +2.17", "O -1.39"], "one_electron_levels_in_the_gap_eV": {"HSE06": ["0.12: up, filled, 60% on Mo, 38% on Se", "1.60: up, empty, 75% on Mo, 24% on Se", "1.96: up, empty, 60% on Mo, 38% on Se", "0.01: down, filled, 64% on Se, 34% on Mo", "1.03: down, empty, 70% on Mo, 27% on Se", "1.26: down, empty, 61% on Mo, 35% on Se"], "r²SCAN+rVV10 with spin–orbit coupling": ["0.10: filled", "0.54: empty", "0.74: empty", "1.18: empty"]}, "nearest_atoms": ["Si 0.20 -0.66 -0.43", "O -0.20 0.66 0.63", "Mo -1.73 1.80 -0.18", "Se 1.21 -1.85 1.34", "Mo 1.43 1.78 -0.26", "Se -1.71 -1.91 -1.35", "Se -0.19 0.97 -2.11", "Se 1.52 -2.07 -1.86", "Se -2.00 -2.08 1.81", "Mo 3.10 -0.98 -0.18", "Se -3.34 0.88 1.62", "Se -1.76 3.61 1.55", "Se 1.42 3.58 1.50", "Se 2.99 0.86 1.49", "Mo 1.49 -3.93 -0.08", "Mo -3.56 -1.09 0.13", "Mo -1.92 -3.95 0.13", "Se 3.15 0.89 -1.83"], "next_states_found": [{"higher_by_eV": {"HSE06": 0.01}, "net_spin_μB": 0, "structure": "One Si lies 0.34 Å along the normal and 0.57 Å sideways from a site of Mo, with 1 O at 1.74 Å, 4 Se at 2.37 (×2), 2.40 and 2.46 Å and 3 Mo at 2.73, 2.94 and 3.13 Å. From it, that site's other neighbours are 1 Se at 3.45 Å. One O lies 0.92 Å inwards and 0.18 Å sideways from a site of Se, with 1 Si at 1.74 Å and 2 Mo at 2.08 and 2.16 Å. The two sites are 2.52 Å apart. The sheet bends by 0.2 Å across the cell. The Si and the O are 1.74 Å apart. Its moments are opposed (a broken-symmetry state), so this isn't a true gap between multiplets."}, {"higher_by_eV": {"HSE06": 0.03}, "net_spin_μB": 2, "structure": "One Si lies 0.31 Å along the normal and 0.07 Å sideways from a site of Mo, with 1 O at 1.71 Å and 4 Se at 2.35 (×2) and 2.45 (×2) Å. From it, that site's other neighbours are 1 Se at 3.32 Å. One O lies 0.98 Å inwards and 0.28 Å sideways from a site of Se, with 1 Si at 1.71 Å and 2 Mo at 2.14 Å. The two sites are 2.51 Å apart. The sheet bends by 0.1 Å across the cell. The Si and the O are 1.71 Å apart."}]}, {"charge": -1, "method": "HSE06", "net_spin_μB": 1, "structure": "One Si lies 0.34 Å along the normal and 0.56 Å sideways from a site of Mo, with 1 O at 1.74 Å, 4 Se at 2.37 (×2), 2.40 and 2.44 Å and 3 Mo at 2.75, 2.96 and 3.12 Å. From it, that site's other neighbours are 1 Se at 3.38 Å. One O lies 0.92 Å inwards and 0.15 Å sideways from a site of Se, with 1 Si at 1.74 Å and 2 Mo at 2.08 and 2.14 Å. The two sites are 2.51 Å apart. The sheet bends by 0.2 Å across the cell. The Si and the O are 1.75 Å apart.", "largest_moments_μB": ["Mo 0.70", "Mo 0.21", "Se 0.20", "Mo -0.17"], "Bader_charges_e": ["Si +2.18", "O -1.40"], "one_electron_levels_in_the_gap_eV": {"HSE06": ["0.02: up, filled, 62% on Mo, 34% on Se", "0.21: up, filled, 60% on Mo, 38% on Se", "0.29: up, filled, 70% on Mo, 27% on Se", "0.08: down, filled, 60% on Se, 36% on Mo", "0.35: down, filled, 66% on Mo, 31% on Se", "1.30: down, empty, 56% on Mo, 41% on Se"], "r²SCAN+rVV10 with spin–orbit coupling": ["0.02: filled", "0.21: filled", "0.31 (×2): filled", "0.83: empty"]}, "charge_correction_eV": 0.74, "nearest_atoms": ["Si 0.18 -0.67 -0.43", "O -0.18 0.67 0.63", "Se 1.18 -1.87 1.33", "Mo -1.72 1.80 -0.18", "Mo 1.43 1.77 -0.25", "Se -1.67 -1.96 -1.36", "Se -0.18 0.97 -2.11", "Se 1.50 -2.08 -1.85", "Se -1.95 -2.09 1.78", "Mo 3.11 -1.02 -0.17", "Se -3.31 0.85 1.61", "Se 3.00 0.83 1.49", "Se 1.42 3.56 1.51", "Se -1.75 3.60 1.56", "Mo 1.43 -3.96 -0.08", "Mo -3.52 -1.13 0.13", "Mo -1.85 -3.99 0.09", "Se 3.15 0.86 -1.82"], "next_states_found": [{"higher_by_eV": {"HSE06": 0.1}, "net_spin_μB": 1, "structure": "One Si lies 0.26 Å along the normal and 0.55 Å sideways from a site of Mo, with 1 O at 1.70 Å, 4 Se at 2.38, 2.40, 2.44 and 2.50 Å and 3 Mo at 2.77, 2.98 and 3.13 Å. From it, that site's other neighbours are 1 Se at 3.35 Å. One O lies 0.60 Å inwards and 0.05 Å sideways from a site of Se, with 1 Si at 1.70 Å and 2 Mo at 2.14 and 2.17 Å. The two sites are 2.52 Å apart. The Si and the O are 1.70 Å apart."}, {"higher_by_eV": {"HSE06": 0.11}, "net_spin_μB": 1, "structure": "One Si lies 0.58 Å along the normal and 0.26 Å sideways from a site of Mo, with 1 O at 1.65 Å, 3 Se at 2.28 and 2.31 (×2) Å and 2 Mo at 3.13 and 3.16 Å. From it, that site's other neighbours are 2 Se at 3.21 and 3.23 Å. One O lies 0.76 Å inwards and 0.14 Å sideways from a site of Se, with 1 Si at 1.65 Å and 2 Mo at 2.15 and 2.17 Å. The two sites are 2.51 Å apart. The sheet bends by 0.1 Å across the cell. The Si and the O are 1.65 Å apart."}]}, {"charge": -2, "method": "HSE06", "net_spin_μB": 0, "structure": "One Si lies 0.22 Å along the normal from a site of Mo, with 1 O at 1.69 Å and 4 Se at 2.37 (×2) and 2.42 (×2) Å. From it, that site's other neighbours are 1 Se at 3.14 Å. One O lies 0.96 Å inwards and 0.29 Å sideways from a site of Se, with 1 Si at 1.69 Å and 2 Mo at 2.13 Å. The two sites are 2.52 Å apart. The Si and the O are 1.70 Å apart.", "Bader_charges_e": ["Si +2.36", "O -1.44"], "one_electron_levels_in_the_gap_eV": {"HSE06": ["0.05: filled, 54% on Mo, 43% on Se", "0.35: filled, 66% on Mo, 28% on Se", "0.56 (×2): filled, 57% on Mo, 40% on Se"], "r²SCAN+rVV10 with spin–orbit coupling": ["0.05 (×2): filled", "0.32 (×2): filled", "0.50 (×2): filled", "0.55 (×2): filled"]}, "charge_correction_eV": 2.93, "nearest_atoms": ["Si 0.00 -0.82 0.18", "O 0.00 0.82 0.61", "Mo -1.57 2.00 -0.21", "Mo 1.57 2.00 -0.21", "Se 1.56 -1.63 -1.48", "Se -1.56 -1.63 -1.48", "Se 1.66 -1.66 1.64", "Se -1.66 -1.66 1.64", "Se 0.00 1.31 -2.13", "Se -1.59 3.84 1.52", "Se 1.59 3.84 1.52", "Se -3.17 1.16 1.57", "Se 3.17 1.16 1.57", "Mo 1.67 -3.67 0.05", "Mo -1.67 -3.67 0.05", "Mo 3.38 -0.74 -0.02", "Mo -3.38 -0.74 -0.02"], "next_states_found": [{"higher_by_eV": {"HSE06": 0.04}, "net_spin_μB": 0, "structure": "One Si lies 0.29 Å along the normal and 0.50 Å sideways from a site of Mo, with 1 O at 1.73 Å, 4 Se at 2.35, 2.39 (×2) and 2.43 Å and 3 Mo at 2.78, 3.02 and 3.11 Å. From it, that site's other neighbours are 1 Se at 3.28 Å. One O lies 0.89 Å inwards and 0.17 Å sideways from a site of Se, with 1 Si at 1.73 Å and 2 Mo at 2.10 and 2.14 Å. The two sites are 2.51 Å apart. The sheet bends by 0.1 Å across the cell. The Si and the O are 1.73 Å apart."}]}], "lowest_neutral_shapes_of_the_search": [{"method": "r²SCAN+rVV10, roughly, in the small cell", "above_the_lowest_eV": 0.0, "net_spin_μB": 2, "structure": "One Si lies 0.31 Å along the normal and 0.61 Å sideways from a site of Mo, with 1 O at 1.71 Å, 4 Se at 2.40, 2.46 (×2) and 2.47 Å and 3 Mo at 2.73, 2.92 and 3.17 Å. From it, that site's other neighbours are 1 Se at 3.49 Å. One O lies 0.56 Å inwards and 0.05 Å sideways from a site of Se, with 1 Si at 1.71 Å and 2 Mo at 2.16 and 2.19 Å. The two sites are 2.53 Å apart. The Si and the O are 1.70 Å apart."}, {"method": "r²SCAN+rVV10, roughly, in the small cell", "above_the_lowest_eV": 0.03, "net_spin_μB": 2, "structure": "One Si lies 0.34 Å along the normal and 0.08 Å sideways from a site of Mo, with 1 O at 1.70 Å and 4 Se at 2.35 (×2), 2.45 and 2.49 Å. From it, that site's other neighbours are 1 Se at 3.36 Å. One O lies 0.98 Å inwards and 0.31 Å sideways from a site of Se, with 1 Si at 1.70 Å and 2 Mo at 2.16 Å. The two sites are 2.53 Å apart. The Si and the O are 1.70 Å apart."}, {"method": "r²SCAN+rVV10, roughly, in the small cell", "above_the_lowest_eV": 0.07, "net_spin_μB": 0, "structure": "One Si lies 0.72 Å along the normal and 0.27 Å sideways from a site of Mo, with 1 O at 1.66 Å and 3 Se at 2.27, 2.31 and 2.33 Å. From it, that site's other neighbours are 2 Se at 3.34 and 3.36 Å. One O lies 0.73 Å inwards and 0.13 Å sideways from a site of Se, with 1 Si at 1.66 Å and 2 Mo at 2.16 and 2.19 Å. The two sites are 2.53 Å apart. The Si and the O are 1.65 Å apart."}, {"method": "r²SCAN+rVV10, roughly, in the small cell", "above_the_lowest_eV": 0.08, "net_spin_μB": 0, "structure": "One Si lies 0.34 Å along the normal and 0.61 Å sideways from a site of Mo, with 1 O at 1.76 Å, 4 Se at 2.37 (×2), 2.41 and 2.51 Å and 3 Mo at 2.73, 2.93 and 3.14 Å. From it, that site's other neighbours are 1 Se at 3.47 Å. One O lies 0.91 Å inwards and 0.14 Å sideways from a site of Se, with 1 Si at 1.76 Å and 2 Mo at 2.08 and 2.17 Å. The two sites are 2.53 Å apart. The Si and the O are 1.76 Å apart."}], "run_times": ["r²SCAN+rVV10 single point in our DFT code (48 atoms): 16 s on 4 vCPUs (AMD EPYC).", "r²SCAN+rVV10 rough relaxations of the search, up to eight in turn, in our DFT code, 23 runs (48 atoms): 68 to 1,918 s each on 4 vCPUs (AMD EPYC 9755).", "relaxations with a learned potential, and not DFT (48 atoms): 5 s on one shared H100.", "r²SCAN+rVV10 single point in our DFT code, 7 runs (108 atoms): 47 to 263 s each on 16 vCPUs (AMD EPYC, AMD EPYC 9755).", "r²SCAN+rVV10 relaxation in our DFT code, 22 runs (108 atoms): 136 to 907 s each on 16 vCPUs (AMD EPYC 9755, Intel Xeon 6975P-C).", "HSE06 single point in our DFT code (108 atoms): 20 s on one H200.", "HSE06 relaxation in our DFT code, 19 runs (108 atoms): 17 to 53 s each on one H100.", "HSE06 search for a lower electronic state in our DFT code, 9 runs (108 atoms): 65 to 384 s each on one H100.", "r²SCAN+rVV10 search for a lower electronic state in our DFT code, 11 runs (108 atoms): 608 to 3,176 s each on 16 vCPUs (AMD EPYC 9755, Intel Xeon 6975P-C).", "screened hybrid single point in our DFT code (108 atoms): 43 s on one H200.", "screened hybrid single point with a search for a lower electronic state in our DFT code, 5 runs (108 atoms): 71 to 175 s each on one H100.", "rev-vdW-DF2 single point in our DFT code (108 atoms): 37 s on 16 vCPUs (AMD EPYC).", "rev-vdW-DF2 relaxation with a search for a lower electronic state in our DFT code, 5 runs (108 atoms): 146 to 546 s each on 16 vCPUs (AMD EPYC 9755, Intel Xeon 6975P-C).", "r²SCAN+rVV10 spin–orbit single point in our DFT code (108 atoms): 20 s on one H200.", "r²SCAN+rVV10 spin–orbit single point with a search for a lower electronic state in our DFT code, 5 runs (108 atoms): 25 to 77 s each on one H100."]}